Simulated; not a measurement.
{"formula": "InGaSe2", "space_group": "I4/mcm", "property": "orbital make-up of the electronic states", "method": {"name": "r²SCAN+rVV10, with Löwdin's projections of the states", "program": "our DFT code", "known_error": "In our tests on 61 crystals, our DFT code and VASP agreed within 0.05 eV on a centre and 1 point on a share nine times in ten, but another choice of orbitals often changes a share by 10 to 60% of itself, and typically moves a centre by 0.1 eV, or by 0.3 for an early metal's d and 0.7 for a metal's p."}, "notes": ["Our DFT code projects the states on free atoms' orbitals, made orthogonal by Löwdin's method, and our own script averages over energy, so counts and shares are approximate.", "A shell's centre is the mean energy of the middle 80% of its filled states, over all its element's atoms, and its marks are the means around their 10% and 90% points. Its count includes its share of the bonds, so a formally empty shell has one too.", "Energies are from the Fermi level, and states are counted down to −17 eV. A shell may have gaps between its marks, so its centre is a mean and needn't be a level. Weight in a distant band can pull a mark far out, and the centre too.", "Densities of states are of both spins, and are converged to about 5%, except beside narrow peaks and in dips. Those at the Fermi level are averaged over about 0.1 eV, so beside a steep edge they take in its tail.", "The rest of the states lies in shells that aren't named, such as most elements' outer s, or in no orbital, as between the atoms.", "These states are calculated without spin–orbit coupling, which would split In 5p and Se 4p."], "caution": "The crystal's structure or ground state is in some doubt; see the notes after the results.", "structure": {"cell": {"a": 8.15, "c": 6.045}, "sites": [["In", "4c", 0, 0, 0], ["Ga", "4b", 0, 0.5, 0.25], ["Se", "8h", 0.163, 0.663, 0]], "relaxed_in": "r²SCAN+rVV10", "starting_structure": "a calculated one from the Materials Project"}, "values": {"filled_shells": {"In 5s": {"electrons_per_atom": 1.3, "centre_eV": -4.39, "lower_mark_eV": -6.8, "upper_mark_eV": -0.9}, "In 5p": {"electrons_per_atom": 1.5, "centre_eV": null, "lower_mark_eV": null, "upper_mark_eV": -0.5}, "Ga 4s": {"electrons_per_atom": 1.0, "centre_eV": -7.77, "lower_mark_eV": -14.4, "upper_mark_eV": -4.7}, "Ga 4p": {"electrons_per_atom": 1.7, "centre_eV": null, "lower_mark_eV": null, "upper_mark_eV": -2.4}, "Se 4p": {"electrons_per_atom": 4.4, "centre_eV": -3.31, "lower_mark_eV": -6.4, "upper_mark_eV": -1.4}}, "states_at_the_fermi_level_per_eV_per_atom": 0.07, "mean_states_per_eV_per_atom_in_ranges_from_the_fermi_level": {"−1.5 to 0 eV": 0.3, "−0.3 to 0 eV": 0.11, "0 to 0.3 eV": 0.043, "0 to 1.5 eV": 0.056}, "shares_at_the_fermi_level_percent": {"Se 4p": 43, "In 5s": 25, "In 5p": 24, "Ga 4p": 2, "Ga 4s": 2, "the rest": 4}, "states_at_the_fermi_level_per_eV_per_atom_of_its_element": {"In 5s": 0.07, "In 5p": 0.066, "Ga 4s": 0.004, "Ga 4p": 0.007, "Se 4p": 0.06}}, "ground_state": {"method": "r²SCAN+rVV10", "program": "our DFT code", "energy_above_hull_meV_per_atom": 38, "magnetic_order": "none"}, "notes_on_the_results": {"notes": ["Part of In 5p lies far down, among the s bands, which pull its lower mark down to −11.0 eV, and can pull its centre too, which comes out at −3.36 eV, so neither is given as a value.", "Part of Ga 4p lies far down, among the s bands, which pull its lower mark down to −13.7 eV, and can pull its centre too, which comes out at −6.52 eV, so neither is given as a value.", "Within 1.5 eV of the Fermi level the density of states, per eV and atom and averaged over about 0.1 eV, is highest (0.43) at −0.75 eV. Within 1.5 eV of the Fermi level it is lowest (0.032) at +0.30 eV.", "The remaining notes are on the crystal's structure and ground state.", "The crystal's relaxation began in space group I4cm with 8 atoms in the primitive cell, and ended within 0.03 Å of the higher symmetry of space group I4/mcm.", "Learned potentials relaxed some other structures of this formula and put them higher, and DFT didn't calculate them, so one may still be lower."]}, "run_times": {"this_property": ["Our DFT code, r²SCAN+rVV10 single point with density of states (8 atoms, 8×8×8 k-mesh, 14×14×14 k-mesh for the density of states): 28 s on 16 vCPUs (AMD EPYC)."]}}